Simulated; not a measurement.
{"formula": "Ca2EuV2O8", "space_group": "R-3m", "property": "Bader charges", "method": {"name": "r²SCAN, with Bader's analysis of the density", "program": "our DFT code", "known_error": "In our tests on over 100 crystals, our DFT code's and VASP's mean charges of an element differed by 0.01 e in the median, and by about 0.3 e at most, in perchlorates, where our DFT code's match a calculation with all the electrons."}, "notes": ["A Bader charge is not an oxidation state: in a salt it's usually smaller, and in an alloy it also counts how the atoms share the space.", "Our own script averages the atoms' charges, and gives any maximum of the density on a bond between two like atoms of a non-metal or metalloid to those atoms.", "The remaining notes are on the crystal's structure and ground state.", "r²SCAN can make the volume of a compound of divalent Eu 5% too small.", "r²SCAN puts europium's filled 4f states too high, so the real gap may be much wider than r²SCAN's.", "r²SCAN can choose the wrong magnetic order, or give one to a crystal that really has none."], "caution": "The crystal's structure or ground state is in some doubt; see the notes after the results.", "structure": {"cell": {"a": 5.523, "c": 19.133}, "sites": [["Ca", "6c", 0, 0, 0.1981], ["Eu", "3a", 0, 0, 0], ["V", "6c", 0, 0, 0.4057], ["O", "6c", 0, 0, 0.3165], ["O", "18h", 0.1647, 0.8353, 0.1028]], "relaxed_in": "r²SCAN", "starting_structure": "a calculated one from the Open Quantum Materials Database"}, "values": {"mean_charges_e": {"Ca": 1.64, "Eu": 1.77, "V": 2.22, "O": -1.19}, "mean_basin_volumes_Å3": {"Ca": 12.0, "Eu": 17.3, "V": 7.2, "O": 14.1}}, "ground_state": {"method": "r²SCAN", "program": "our DFT code", "energy_above_hull_meV_per_atom": 9, "magnetic_order": "ferromagnetic", "kind_of_order_is_decided_in_this_method": false}, "notes_on_the_results": {"notes": ["The remaining notes are on the crystal's structure and ground state.", "The magnetic order is undecided, since the lowest states are too close to rank with confidence.", "The gap depends on the order: in r²SCAN and on the same k-points, another state, with opposed spins and no net moment, has a gap that is 0.07 eV wider."]}, "run_times": {"this_property": ["Our DFT code, r²SCAN single point with Bader charges (13 atoms, 256 k-points, spin-polarised): 71 s on 4 vCPUs (Intel Xeon)."]}}